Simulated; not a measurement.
{"formula": "Fe2CoGaN", "space_group": "P4/mmm", "property": "optical response and colour of a metal", "method": {"name": "r²SCAN", "program": "dft", "known_error": "In our tests on 21 metals, its reflectance near 633 nm missed the measured one by 4 percentage points in the median, but by 19 to 28 in copper, TiN and AuAl₂, and in an earlier test by 38 in VN."}, "notes": ["The spectrum is that of independent particles, without local fields or spin–orbit coupling. The free electrons' damping isn't calculated, but taken as 0.1 eV. The transitions between bands are smeared by 0.1 eV, and their lifetimes, which would smooth peaks and dips, are left out.", "A reflectance is a flat surface's at normal incidence, and the colour is that of its mirror reflection in daylight. They and ε are means over polarisations. The film is free-standing and has that mean ε, and the sunlight is AM1.5G. The sphere is far smaller than the wavelength, and a value for a range is a mean over photon energy. The dip is the lowest clear local minimum from 390 to 750 nm, and its place is only rough.", "These are the figures of the magnetic order that is given, and can change much with that order. The plasma energy and colour can be far off if the moments are false.", "The lowest plasmon is taken as the first energy at which ε₁ rises through zero with an ε₂ under 2, or under 5 if that zero is sharp. The strongest peak of energy loss can lie far higher. Over 8 eV ε₁ often grazes zero, so the plasmon can be many eV wide, and another zero could have counted. Its energy hasn't been tested against measurement.", "The remaining notes are on the crystal's structure and ground state.", "r²SCAN can give a metal moments that are too large, or that the real one lacks, and can choose the wrong order."], "values": {"unscreened_plasma_energy_of_free_electrons_eV": 3.32, "least_unscreened_plasma_energy_over_polarisations_eV": 2.79, "polarisation_of_plasmon_and_onset": "across c", "lowest_plasmon_eV": 16.52, "interband_onset_eV": null, "reflectance_percent": {"450 nm": 46, "550 nm": 46, "633 nm": 44, "650 nm": 44}, "permittivity_at_633_nm": {"ε1": 5.1, "ε2": 15}, "dip_in_reflectance": {"wavelength_nm": 500, "reflectance_percent": 44}, "interband_ε2": {"0.5 eV": 38, "0.75 eV": 44, "1 eV": 37, "1.25 eV": 24, "1.5 eV": 21, "2 eV": 15, "3 eV": 16, "5 eV": 12}, "colour_CIELAB": {"L*": 73, "a*": 0, "b*": -1, "C*": 1}, "sunlight_absorbed_by_an_opaque_piece_percent": 48, "daylight_through_a_10_nm_film_percent": 29, "width_of_hyperbolic_range_eV": 0.0, "absorption_of_a_small_sphere_in_water_um2_per_um3": {"400 to 700 nm": 13, "700 to 1350 nm": 6.2}, "mean_interband_ε2_from_800_to_2500_nm": 33}, "structure": {"cell": {"a": 3.765, "c": 3.793}, "sites": [["Fe", "2e", 0, 0.5, 0.5], ["Co", "1a", 0, 0, 0], ["Ga", "1c", 0.5, 0.5, 0], ["N", "1b", 0, 0, 0.5]], "relaxed_in": "r²SCAN", "starting_structure": "a calculated one from the Alexandria database"}, "ground_state": {"method": "r²SCAN", "program": "dft", "energy_above_hull_meV_per_atom": 282, "magnetic_order": "ferromagnetic"}, "notes_on_the_results": {"notes": ["The free electrons' plasma energy is 3.32 eV (3.6 across c and 2.8 along c). The plasmon is given for light polarised across c, where the crystal conducts best. That polarisation's ε₁ first rises through zero at 0.61 eV, but with an ε₂ of 50 that is too damped to count as a plasmon. The lowest zero that is sharp, or has little loss, is the plasmon at 16.52 eV.", "Up to 8 eV, the mean ε₂ of the transitions between bands has a local peak of 44 at 0.8 eV. For light polarised across c, the ε₂ of the transitions between bands is already over 1 at 0.3 eV, the lowest energy that is looked at, so no onset is given. A clear window, in which it stays under 1 just above the plasmon, is looked for only where the plasmon lies under 5 eV.", "At 633 nm, depending on the polarisation, it reflects 46% across c and 40% along c, a contrast of 6 points.", "The absorption of a small sphere of it in water has no strong, clear peak between 0.5 and 5 eV, but rises to 42 μm² per μm³ by 5 eV. The sphere's plasmon needs ε₁ near −3.5 and a small ε₂.", "From 4.81 eV to 5.20 eV, ε₁ is negative for one polarisation and positive for another, and that is the widest of several such stretches. But to count as hyperbolic it has to be larger in size than ε₂ in both, and no such range is 0.05 eV wide. Within that stretch it comes nearest at 5.04 eV, where ε is −2.1 + 12i across c and 0.89 + 11i along c."]}, "run_times": {"this_property": ["r²SCAN single point with independent-particle optics (5 atoms, 1,600 k-points, 800-point k-mesh for the optics, 71 bands, k·p interpolation between the k-points, spin-polarised): 57 s on 4 vCPUs (AMD EPYC)."]}}